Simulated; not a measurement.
{"series": "Responses to fields and strains: GaN with 8 Zn on cation sites and 8 Si on cation sites, in a cell of 48 formula units, as a film", "what_changes": "the strain", "about": "These values are gathered from the members' own records, and the series may have further members that aren't given here. A pair of members is compared in the methods that have both. The methods disagree on it if two put it in opposite orders, each by more than any stated margin, and it's otherwise too close to tell if one is within that margin. Signs are counted likewise. A percentage is null where the mean size is within the margin. Agreement between methods doesn't show that they're right.", "quantities": [{"quantity": "the wurtzite phase's static permittivity along c", "methods_and_checks": ["DFT, for one domain at 0 K, from structures that the learned potential PET-MAD proposed. Each functional has its own relaxations. Against measurements, the static permittivity of stress-free cells in r²SCAN+rVV10 had errors of +0 to +1% (2 values) in GaN."], "members": [{"member": "-2%", "r²SCAN+rVV10": 10.67, "r²SCAN": 10.79, "PBEsol": 11.35, "LDA": 10.87}, {"member": "0%", "r²SCAN+rVV10": 10.88, "r²SCAN": 10.99, "PBEsol": 11.59, "LDA": 11.1}, {"member": "2%", "r²SCAN+rVV10": 11.09, "r²SCAN": 11.18, "PBEsol": 11.86, "LDA": 11.35}], "agreement": {"margin": 0.05, "all methods": {"on_each_member's_sign": {"agree": 3, "disagree": 0}, "on_each_pair's_order": {"agree": 3, "disagree": 0}}, "r²SCAN against r²SCAN+rVV10": {"on_each_member's_sign": {"agree": 3, "disagree": 0}, "on_each_pair's_order": {"agree": 3, "disagree": 0}, "mean_difference": 0.107, "mean_absolute_difference_as_percent_of_the_mean_size": 1.0, "mean_absolute_difference_in_changes_between_members_as_percent_of_their_mean_size": 7.1}, "PBEsol against r²SCAN+rVV10": {"on_each_member's_sign": {"agree": 3, "disagree": 0}, "on_each_pair's_order": {"agree": 3, "disagree": 0}, "mean_difference": 0.72, "mean_absolute_difference_as_percent_of_the_mean_size": 6.6, "mean_absolute_difference_in_changes_between_members_as_percent_of_their_mean_size": 21.4}, "LDA against r²SCAN+rVV10": {"on_each_member's_sign": {"agree": 3, "disagree": 0}, "on_each_pair's_order": {"agree": 3, "disagree": 0}, "mean_difference": 0.227, "mean_absolute_difference_as_percent_of_the_mean_size": 2.1, "mean_absolute_difference_in_changes_between_members_as_percent_of_their_mean_size": 14.3}}}, {"quantity": "the wurtzite phase's e33, in C/m²", "methods_and_checks": ["DFT, for one domain at 0 K, from structures that the learned potential PET-MAD proposed. Each functional has its own relaxations. This quantity wasn't checked against measurements in GaN."], "members": [{"member": "-2%", "r²SCAN+rVV10": 0.52, "r²SCAN": 0.44, "PBEsol": 0.5, "LDA": 0.57}, {"member": "0%", "r²SCAN+rVV10": 0.74, "r²SCAN": 0.67, "PBEsol": 0.72, "LDA": 0.79}, {"member": "2%", "r²SCAN+rVV10": 1.0, "r²SCAN": 0.94, "PBEsol": 0.99, "LDA": 1.05}], "agreement": {"margin": 0.015, "all methods": {"on_each_member's_sign": {"agree": 3, "disagree": 0}, "on_each_pair's_order": {"agree": 3, "disagree": 0}}, "r²SCAN against r²SCAN+rVV10": {"on_each_member's_sign": {"agree": 3, "disagree": 0}, "on_each_pair's_order": {"agree": 3, "disagree": 0}, "mean_difference": -0.07, "mean_absolute_difference_as_percent_of_the_mean_size": 9.3, "mean_absolute_difference_in_changes_between_members_as_percent_of_their_mean_size": 4.2}, "PBEsol against r²SCAN+rVV10": {"on_each_member's_sign": {"agree": 3, "disagree": 0}, "on_each_pair's_order": {"agree": 3, "disagree": 0}, "mean_difference": -0.0167, "mean_absolute_difference_as_percent_of_the_mean_size": 2.2, "mean_absolute_difference_in_changes_between_members_as_percent_of_their_mean_size": 2.1}, "LDA against r²SCAN+rVV10": {"on_each_member's_sign": {"agree": 3, "disagree": 0}, "on_each_pair's_order": {"agree": 3, "disagree": 0}, "mean_difference": 0.05, "mean_absolute_difference_as_percent_of_the_mean_size": 6.6, "mean_absolute_difference_in_changes_between_members_as_percent_of_their_mean_size": 0.0}}}, {"quantity": "the wurtzite phase's d33 with its plane clamped, in pm/V", "methods_and_checks": ["DFT, for one domain at 0 K, from structures that the learned potential PET-MAD proposed. Each functional has its own relaxations. This quantity wasn't checked against measurements in GaN."], "members": [{"member": "-2%", "r²SCAN+rVV10": 1.18, "r²SCAN": 1.02, "PBEsol": 1.2, "LDA": 1.28}, {"member": "0%", "r²SCAN+rVV10": 1.88, "r²SCAN": 1.72, "PBEsol": 1.93, "LDA": 1.96}, {"member": "2%", "r²SCAN+rVV10": 2.83, "r²SCAN": 2.67, "PBEsol": 2.93, "LDA": 2.9}], "agreement": {"margin": 0.05, "all methods": {"on_each_member's_sign": {"agree": 3, "disagree": 0}, "on_each_pair's_order": {"agree": 3, "disagree": 0}}, "r²SCAN against r²SCAN+rVV10": {"on_each_member's_sign": {"agree": 3, "disagree": 0}, "on_each_pair's_order": {"agree": 3, "disagree": 0}, "mean_difference": -0.16, "mean_absolute_difference_as_percent_of_the_mean_size": 8.1, "mean_absolute_difference_in_changes_between_members_as_percent_of_their_mean_size": 0.0}, "PBEsol against r²SCAN+rVV10": {"on_each_member's_sign": {"agree": 3, "disagree": 0}, "on_each_pair's_order": {"agree": 3, "disagree": 0}, "mean_difference": 0.0567, "mean_absolute_difference_as_percent_of_the_mean_size": 2.9, "mean_absolute_difference_in_changes_between_members_as_percent_of_their_mean_size": 4.8}, "LDA against r²SCAN+rVV10": {"on_each_member's_sign": {"agree": 3, "disagree": 0}, "on_each_pair's_order": {"agree": 3, "disagree": 0}, "mean_difference": 0.0833, "mean_absolute_difference_as_percent_of_the_mean_size": 4.2, "mean_absolute_difference_in_changes_between_members_as_percent_of_their_mean_size": 1.8}}}, {"quantity": "the wurtzite phase's thickness coupling kt², in %", "methods_and_checks": ["DFT, for one domain at 0 K, from structures that the learned potential PET-MAD proposed. Each functional has its own relaxations. This quantity wasn't checked against measurements in GaN."], "members": [{"member": "-2%", "r²SCAN+rVV10": 0.6, "r²SCAN": 0.5, "PBEsol": 0.6, "LDA": 0.8}, {"member": "0%", "r²SCAN+rVV10": 1.4, "r²SCAN": 1.2, "PBEsol": 1.3, "LDA": 1.5}, {"member": "2%", "r²SCAN+rVV10": 2.8, "r²SCAN": 2.5, "PBEsol": 2.7, "LDA": 2.9}], "agreement": {"margin": 0.15, "all methods": {"on_each_member's_sign": {"agree": 3, "disagree": 0}, "on_each_pair's_order": {"agree": 3, "disagree": 0}}, "r²SCAN against r²SCAN+rVV10": {"on_each_member's_sign": {"agree": 3, "disagree": 0}, "on_each_pair's_order": {"agree": 3, "disagree": 0}, "mean_difference": -0.2, "mean_absolute_difference_as_percent_of_the_mean_size": 12.5, "mean_absolute_difference_in_changes_between_members_as_percent_of_their_mean_size": 9.1}, "PBEsol against r²SCAN+rVV10": {"on_each_member's_sign": {"agree": 3, "disagree": 0}, "on_each_pair's_order": {"agree": 3, "disagree": 0}, "mean_difference": -0.0667, "mean_absolute_difference_as_percent_of_the_mean_size": 4.2, "mean_absolute_difference_in_changes_between_members_as_percent_of_their_mean_size": 4.5}, "LDA against r²SCAN+rVV10": {"on_each_member's_sign": {"agree": 3, "disagree": 0}, "on_each_pair's_order": {"agree": 3, "disagree": 0}, "mean_difference": 0.133, "mean_absolute_difference_as_percent_of_the_mean_size": 8.3, "mean_absolute_difference_in_changes_between_members_as_percent_of_their_mean_size": 4.5}}}, {"quantity": "the wurtzite phase's C33, in GPa", "methods_and_checks": ["DFT, for one domain at 0 K, from structures that the learned potential PET-MAD proposed. Each functional has its own relaxations. Against measurements, the stiffness of stress-free cells in r²SCAN+rVV10 had errors of −2 to +5% (5 values) in GaN."], "members": [{"member": "-2%", "r²SCAN+rVV10": 438.0, "r²SCAN": 431.0, "PBEsol": 415.0, "LDA": 446.0}, {"member": "0%", "r²SCAN+rVV10": 395.0, "r²SCAN": 389.0, "PBEsol": 374.0, "LDA": 402.0}, {"member": "2%", "r²SCAN+rVV10": 355.0, "r²SCAN": 351.0, "PBEsol": 336.0, "LDA": 360.0}], "agreement": {"margin": 1.5, "all methods": {"on_each_member's_sign": {"agree": 3, "disagree": 0}, "on_each_pair's_order": {"agree": 3, "disagree": 0}}, "r²SCAN against r²SCAN+rVV10": {"on_each_member's_sign": {"agree": 3, "disagree": 0}, "on_each_pair's_order": {"agree": 3, "disagree": 0}, "mean_difference": -5.67, "mean_absolute_difference_as_percent_of_the_mean_size": 1.4, "mean_absolute_difference_in_changes_between_members_as_percent_of_their_mean_size": 3.6}, "PBEsol against r²SCAN+rVV10": {"on_each_member's_sign": {"agree": 3, "disagree": 0}, "on_each_pair's_order": {"agree": 3, "disagree": 0}, "mean_difference": -21.0, "mean_absolute_difference_as_percent_of_the_mean_size": 5.3, "mean_absolute_difference_in_changes_between_members_as_percent_of_their_mean_size": 4.8}, "LDA against r²SCAN+rVV10": {"on_each_member's_sign": {"agree": 3, "disagree": 0}, "on_each_pair's_order": {"agree": 3, "disagree": 0}, "mean_difference": 6.67, "mean_absolute_difference_as_percent_of_the_mean_size": 1.7, "mean_absolute_difference_in_changes_between_members_as_percent_of_their_mean_size": 3.6}}}]}